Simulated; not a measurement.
{"formula": "LiNpSn2Cl8", "space_group": "P-1", "property": "relaxed structure and formation energy", "method": {"name": "r²SCAN+U (U = 1 eV on Np)", "program": "dft", "known_error": "On 18 oxides and halides of Np and Pu in our tests, each left out of the fit of its elements' energies, it missed measured formation enthalpies by 0.04 eV per atom on average, but, partly against estimated enthalpies, it put some halides 0.05 to 0.27 too low."}, "notes": ["A learned potential took the relaxation's first steps, and DFT finished it. No distortion of lower symmetry was looked for, except any that an order of spins or orbitals brings, so the crystal may be unstable against one.", "The values with spin–orbit coupling rest on a further run, with no atom moved and the spins started along c. All the others leave it out.", "The hull is built from a list of measured and predicted phases of these elements, in the same method. Most of those were relaxed by a learned potential and then loosely by DFT, which in a few left the potential's cell as it was.", "The energies of the metals with a U, and of O₂, F₂ and Cl₂, each have a shift that is fitted to measured formation enthalpies.", "In our tests on halides, partly against estimated enthalpies, the method favoured trivalent Np too much, by up to 0.25 eV per atom, which bears on the energy above the hull.", "A label such as Cl1 counts that element's sites, in the structure's order.", "The formation energy is relative to bcc Li, Np's fitted energy, grey Sn and Cl₂'s fitted energy.", "Our list of phases has no other structure of this formula, so none was compared.", "The moments on neptunium are the spins alone, without the orbital moment, which opposes the spin and is usually as large or larger. The real moments on neptunium, and their order, may be quite different, or they may vanish.", "Neptunium has no stable isotope, so this crystal is radioactive.", "The formation energy isn't corrected for spin–orbit coupling.", "In our tests on NpO₂ and PuO₂, the gap in r²SCAN+U was 0.9 to 1.4 eV too narrow (against the measured gaps in McCleskey et al., J. Appl. Phys. 113, 013515, 2013).", "With spin–orbit coupling a gap in r²SCAN+U is usually too narrow, so it needn't be nearer the real one than the gap without.", "r²SCAN+U can choose the wrong magnetic order, or give one to a crystal that really has none."], "caution": "Some of these results are doubtful; see the notes after them.", "values": {"formation_energy_eV_per_atom": -1.659, "energy_above_hull_meV_per_atom": 68, "band_gap_eV": 2.72, "gap_is_direct": true, "least_direct_gap_eV": 2.72, "density_g_per_cm3": 3.63, "volume_Å3_per_atom": 29.2, "magnetic_order": "ferromagnetic", "kind_of_order_is_decided_in_this_method": false, "net_moment_μB_per_formula_unit": 4.0, "band_gap_with_spin_orbit_eV": 2.49, "dimensions_of_bonding": 3, "is_polar": false, "nearest_neighbours_Å": {"Li–Cl": 2.46, "Sn–Cl": 2.57, "Np–Cl": 2.75}, "neighbours": {"Li": "6 Cl (2 at 2.46, 2 at 2.69 and 2 at 3.19 Å) [LiCl₆ octahedron, uneven bonds, angles 75 to 105°]", "Np": "6 Cl (2 at 2.75, 2 at 2.77 and 2 at 2.79 Å) [NpCl₆ octahedron, angles 78 to 102°]", "Sn": "6 Cl at 2.57 to 3.20 Å [SnCl₆ octahedron, uneven bonds, angles 77 to 108°]", "Cl1": "1 Li at 2.46 Å, 1 Np at 2.77 Å and 1 Sn at 3.00 Å", "Cl2": "1 Sn at 2.76 Å, 1 Np at 2.79 Å and 1 Li at 3.19 Å", "Cl3": "2 Sn at 2.74 and 3.20 Å and 1 Np at 2.75 Å", "Cl4": "2 Sn at 2.57 and 2.95 Å and 1 Li at 2.69 Å"}, "lowest_mixture_of_other_formulas": [{"formula": "SnCl2", "space_group": "Pnma", "share_of_atoms": 0.5, "formation_energy_eV_per_atom": -1.127, "structure_is_from": "the Materials Project"}, {"formula": "NpCl3", "space_group": "P6_3/m", "share_of_atoms": 0.333, "formation_energy_eV_per_atom": -2.461, "structure_is_from": "the Materials Project"}, {"formula": "LiCl", "space_group": "Fm-3m", "share_of_atoms": 0.167, "formation_energy_eV_per_atom": -2.059, "structure_is_from": "the Materials Project"}], "energy_above_that_mixture_meV_per_atom": 68}, "structure": {"cell": {"a": 6.401, "b": 6.322, "c": 8.674, "alpha": 91.33, "beta": 87.12, "gamma": 91.03}, "sites": [["Li", "1a", 0, 0, 0], ["Np", "1b", 0, 0, 0.5], ["Sn", "2i", 0.4986, 0.5185, 0.7649], ["Cl", "2i", 0.1632, 0.8428, 0.7628], ["Cl", "2i", 0.2839, 0.8543, 0.2688], ["Cl", "2i", 0.2412, 0.3573, 0.5456], ["Cl", "2i", 0.2587, 0.3389, 0.9704]], "relaxed_in": "r²SCAN+U (U = 1 eV on Np)", "before_relaxation": {"source": "a calculated one from the Alexandria database", "space_group": "P-1", "cell": {"a": 6.562, "b": 6.808, "c": 8.184, "alpha": 89.58, "beta": 89.51, "gamma": 86.78}, "sites": [["Li", "1a", 0, 0, 0], ["Np", "1b", 0, 0, 0.5], ["Sn", "2i", 0.4998, 0.4999, 0.759], ["Cl", "2i", 0.2123, 0.8404, 0.7642], ["Cl", "2i", 0.2142, 0.8399, 0.236], ["Cl", "2i", 0.2442, 0.3101, 0.5086], ["Cl", "2i", 0.2852, 0.3359, 0.9989]]}}, "notes_on_the_results": {"notes": ["The crystal's relaxation moved far from the starting structure.", "Through its 6 Cl, Li shares edges with 2 Np, and corners with 8 Sn. Through its 6 Cl, Np shares edges with 2 Li, and corners with 8 Sn. Through its 6 Cl, Sn shares edges with 2 Sn, and corners with 4 Li and 4 Np.", "The magnetic order is undecided, since the lowest states are too close to rank with confidence.", "The gap depends on the order: in r²SCAN+U and on the same k-points, another state, with opposed spins and no net moment, has a gap that is 0.08 eV wider.", "Occupations of the f shells' natural orbitals, out of 1 for each spin, with U = 1 eV on Np: Np, majority 1.00 × 3, 0.99, 0.04 × 2, 0.01 and minority 0.04 × 2, 0.03, 0.01 × 3, 0.00. These 5f orbitals are found without spin–orbit coupling, which would mix them, so the real states are combinations of them.", "The electrons with a U may settle in several states, and this is the lowest that a search found in this cell.", "The band gap is direct, at Γ. Both edges of the gap belong to the majority spin. The valence bands are as high at the zone-boundary point k = (0, 0, 0.5), to within 0.01 eV. Here k is in the reciprocal axes of the conventional cell."]}, "run_times": {"relaxation_and_ground_state": ["The learned potential PET-OMat, first guess at the structure, which DFT may not use (12 atoms): 9 s on 4 vCPUs (Intel Xeon).", "r²SCAN+U single point, 15 runs (spin-polarised): from 18 s to 4.0 min (both of those: 24 atoms, 12 k-points, light settings) on 16 vCPUs, summing to 15 min.", "r²SCAN+U single point, 8 runs (12 atoms, spin-polarised, light settings): from 38 s (18 k-points) to 93 s (24 k-points) on 4 vCPUs (Intel Xeon), summing to 8.6 min.", "r²SCAN+U search for the lowest filling of the orbitals, 2 runs (12 atoms, 8 k-points, spin-polarised, light settings): 71 s to 2.2 min each on 4 vCPUs (Intel Xeon).", "r²SCAN+U relaxation, unconverged, 2 runs (spin-polarised, 30 steps): 10 min (12 atoms, 36 k-points) and 24 min (24 atoms, 18 k-points) on 16 vCPUs (Intel Xeon).", "r²SCAN+U relaxation, 5 runs (spin-polarised): from 75 s (12 atoms, 108 k-points, 2 steps) to 11 min (12 atoms, 36 k-points, 15 steps) on 16 vCPUs, summing to 27 min.", "r²SCAN+U relaxation (24 atoms, 54 k-points, spin-polarised, 2 steps): 8.6 min on 32 vCPUs (Intel Xeon).", "r²SCAN+U single point with band energies, 3 runs (12 atoms, spin-polarised): from 26 s (24 k-points, bands at 18 k-points) to 2.0 min (108 k-points, bands at 52 k-points) on 16 vCPUs (Intel Xeon), summing to 3.9 min.", "r²SCAN+U+SOC single point with band energies, 2 runs (12 atoms, 24 k-points): 2.3 min (bands at 18 k-points) and 4.8 min (with a search for the band edges over many further k-points) on 16 vCPUs.", "Together these used 29 vCPU-hours."]}}